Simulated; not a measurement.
{"material": "NiAl on In₂AsP(001)", "family": "semiconductors under one contact", "design": {"semiconductor": "In2AsP", "face": "(001)", "contact": "NiAl"}, "name": "NiAl on In₂AsP(001)", "semiconductor": "In2AsP", "semiconductor_face": "(001)", "contact": "NiAl", "contact_structure": "CsCl type", "contact_space_group": "Pm-3m", "spin": "none, so any magnetic order is left out", "terminating_element": null, "segregated_element": null, "method": "Periodic cells of alternating semiconductor and contact, each with two interfaces and its own orientation of the contact, which takes the strain. The learned potential PET-MAD chose each cell's endings and arrangement. Our DFT code then relaxed all but the semiconductor's middle in r²SCAN (PAW, 480 eV). A barrier joins r²SCAN's Fermi level to the bulk's HSE06 band edges through the electrostatic potential in that middle, with spin–orbit coupling in the valence edge. It and the interface energy are means of the cell's two interfaces. The interface energy is against the bulk semiconductor and the strained contact, whose strain energy is the learned potential's, at the chemical potentials given, which are in the middle of any range that is left free, and against the pure element for any added atoms. That with no reservoir has each cell at the potentials that favour it least, of those that the two crystals allow with the difference between the two mixed elements held as given. A relaxation has settled once its forces are under 0.12 eV/Å and the next step promises under 0.03 eV, or once they are under 0.35 eV/Å and two steps have gained under 0.03 eV.", "check_against_measurements": {"summary": "The calculated electron barriers were compared with 84 published values, for cleanly laid metals and a few silicides on 16 semiconductors, and their difference between two semiconductors under one contact was 0.42 eV off (root mean square), or 0.38 eV without two partly finished cases. Diamond, SiC, GaN and ZnO were then set aside, as their barriers had been 0.6 to 1.2 eV off in separate checks of changing the contact, and on the other eleven it was 0.30 eV off, against 0.58 eV for predicting none, with barriers that were 0.16 eV too low on average, and nearly 0.4 eV on ZnS, ZnTe and CdTe. The difference between two contacts on one III–V crystal was worse than predicting none, and so was that between two nitrides or other such compounds on Si or Ge. On Ge, counting a later comparison, six of the seven contacts that were calculated under 0.35 eV measure 0.49 to 0.60. The ordered alloys, InAs, GaSb, AlSb, AlP, BP, BAs, BeTe, CdSe, the polar faces of CdS, compound contacts on any of these but Si and Ge, hole barriers, interface energies and the effect of changing the face are unchecked.", "properties": {"electron barrier": {"bar": "missed, with an error in a change of 0.42 eV, against a bar of 0.40 and 1.50 for predicting no change, once two partly finished cases are counted", "least_change_taken_as_resolved": "0.45 eV"}}, "failed": {"a barrier's change between two contacts on one III–V crystal": "an error in a change of 0.22 eV, against a bar of 0.40 and 0.17 for predicting no change", "a barrier's change between two nitrides or other such compounds on Si or Ge": "an error in a change of 0.36 eV, against a bar of 0.40 and 0.26 for predicting no change"}}, "notes": ["arsenic's chemical potential is against its layers as r²SCAN relaxed them, which lie much further apart than in grey arsenic", "every interface is clean and at 0 K; the search lets the outer 3 to 4 Å of each crystal mix, which for a reactive metal can take up most or all of the contact, as that may be only 11 Å thick", "the search is short and can miss the lowest arrangement, and the barriers have no image lowering or band bending", "the k-mesh is shifted to leave out the zone's centre, so states at a band's very edge aren't sampled; a negative barrier means that the Fermi level lies in the band, and its size is rough", "VASP supplied the band edges' small steps from the k-mesh to the true extrema, and the spin–orbit shift", "the two mixed elements' chemical potentials differ as the energies of formation of InAs and InP do, or as nearly as the contact allows", "In₂AsP is an ordered crystal, which stands for the alloy with equal parts"], "caution": "Some of these results are doubtful; see the notes after them.", "electron_barrier_eV": -0.08, "hole_barrier_eV": 0.83, "hse06_band_gap_eV": 0.75, "interface_energy_J_per_m2": 1.18, "interface_energy_with_no_reservoir_J_per_m2": 1.59, "values_are": "means over the cells", "cells_without_a_result": 0, "barrier_standard_error_eV": 0.09, "barrier_standard_error_is": "from these cells' scatter", "chemical_potentials_against_the_elements_eV": {"In": -0.37, "As": -0.39, "P": -0.37, "Ni": -0.68, "Al": -0.68}, "cells": [{"contact_face": "(100)", "contact_strains_percent": [-1.1, -1.1], "area_angstrom2": 72.2, "formula": "Al43As20In36Ni36P22", "electron_barrier_eV": -0.14, "hole_barrier_eV": 0.89, "interface_energy_J_per_m2": 1.23, "k_mesh": [4, 4, 1], "largest_force_eV_per_angstrom": 0.053, "relaxation_settled": true, "thickest_mixed_layer_angstrom": 0.6, "contact_atoms": 79, "contact_atoms_over_3.6_angstrom_from_the_semiconductors": 53, "structure_from_the_learned_potential": {"lattice_angstrom": [[8.495, 0.0, 0.0], [0.0, 8.496, 0.0], [-2.496, 0.302, 42.648]], "species": ["Al", "Al", "Al", "Al", "Al", "Al", "Al", "Al", "Al", "Ni", "Ni", "Ni", "Ni", "Ni", "Ni", "Ni", "Ni", "Ni", "P", "Al", "Al", "Al", "Al", "Al", "Al", "Al", "Al", "P", "P", "P", "P", "In", "In", "In", "In", "As", "As", "As", "As", "In", "In", "In", "In", "P", "P", "P", "P", "In", "In", "In", "In", "As", "As", "As", "As", "In", "In", "In", "In", "P", "P", "P", "P", "In", "In", "In", "In", "As", "As", "As", "As", "In", "In", "In", "In", "P", "P", "P", "P", "In", "In", "In", "In", "As", "As", "As", "As", "In", "In", "In", "In", "P", "P", "P", "P", "In", "In", "In", "In", "As", "As", "As", "As", "Al", "Al", "Al", "Al", "Al", "Al", "Al", "Al", "P", "Ni", "Ni", "Ni", "Ni", "Ni", "Ni", "Ni", "Ni", "Ni", "Al", "Al", "Al", "Al", "Al", "Al", "Al", "Al", "Al", "Ni", "Ni", "Ni", "Ni", "Ni", "Ni", "Ni", "Ni", "Ni", "Al", "Al", "Al", "Al", "Al", "Al", "Al", "Al", "Al", "Ni", "Ni", "Ni", "Ni", "Ni", "Ni", "Ni", "Ni", "Ni"], "cartesian_positions_angstrom": [[6.373, 0.341, -18.463], [0.718, 0.357, -18.394], [6.374, 3.243, -18.41], [3.54, 0.357, -18.399], [0.69, 3.228, -18.364], [3.569, 3.229, -18.368], [6.374, 6.014, -18.354], [0.697, 6.03, -18.313], [3.563, 6.029, -18.316], [7.738, 1.774, -17.05], [5.01, 1.775, -17.051], [2.13, 1.785, -16.954], [7.763, 7.462, -16.909], [4.986, 7.462, -16.907], [2.126, 4.628, -16.79], [2.131, 7.517, -16.764], [7.696, 4.598, -16.755], [5.063, 4.596, -16.749], [6.375, 0.337, -15.742], [0.716, 3.174, -15.563], [3.543, 3.177, -15.565], [0.656, 0.481, -15.514], [3.602, 0.483, -15.511], [0.724, 6.066, -15.486], [3.533, 6.062, -15.486], [6.374, 2.866, -15.217], [6.376, 6.102, -15.126], [8.275, 2.196, -13.617], [4.467, 2.186, -13.616], [8.204, 6.304, -13.432], [4.544, 6.302, -13.431], [8.453, 8.486, -12.1], [4.302, 8.481, -12.092], [4.262, 4.215, -11.982], [8.484, 4.22, -11.981], [2.128, 0.033, -10.606], [6.38, 0.036, -10.493], [2.126, 4.253, -10.491], [6.374, 4.214, -10.434], [6.371, 6.381, -8.94], [6.371, 2.119, -8.901], [2.124, 6.413, -8.964], [2.123, 2.116, -8.952], [8.495, 6.372, -7.501], [8.495, 2.124, -7.501], [4.247, 6.372, -7.501], [4.247, 2.124, -7.501], [0.0, 0.0, -6.048], [8.495, 4.248, -6.048], [4.247, 0.0, -6.048], [4.247, 4.248, -6.048], [6.371, 8.496, -4.501], [6.371, 4.248, -4.501], [2.124, 8.496, -4.501], [2.124, 4.248, -4.501], [6.371, 6.372, -2.952], [6.371, 2.124, -2.952], [2.124, 6.372, -2.952], [2.124, 2.124, -2.952], [8.495, 6.372, -1.5], [8.495, 2.124, -1.5], [4.247, 6.372, -1.5], [4.247, 2.124, -1.5], [0.0, 0.0, -0.047], [8.495, 4.248, -0.047], [4.247, 0.0, -0.047], [4.247, 4.248, -0.047], [6.371, 8.496, 1.5], [6.371, 4.248, 1.5], [2.124, 8.496, 1.5], [2.124, 4.248, 1.5], [6.371, 6.372, 3.048], [6.371, 2.124, 3.048], [2.124, 6.372, 3.048], [2.124, 2.124, 3.048], [8.495, 6.372, 4.501], [8.495, 2.124, 4.501], [4.247, 6.372, 4.501], [4.247, 2.124, 4.501], [0.0, 0.0, 5.954], [8.495, 4.248, 5.954], [4.247, 0.0, 5.954], [4.247, 4.248, 5.954], [6.371, 8.496, 7.501], [6.371, 4.248, 7.501], [2.124, 8.496, 7.501], [2.124, 4.248, 7.501], [6.376, 6.372, 9.036], [6.341, 2.124, 9.049], [2.124, 6.372, 9.001], [2.125, 2.124, 9.035], [0.037, 6.362, 10.458], [-0.003, 2.113, 10.486], [4.218, 6.367, 10.484], [4.216, 2.121, 10.576], [0.033, 4.234, 11.901], [0.038, 8.488, 11.904], [4.252, 8.459, 11.977], [4.246, 4.28, 11.981], [6.425, 8.194, 13.44], [6.423, 4.494, 13.447], [2.082, 8.264, 13.625], [2.072, 4.424, 13.628], [6.635, 6.341, 15.27], [1.345, 6.339, 15.364], [6.685, 0.697, 15.596], [6.684, 3.489, 15.6], [3.786, 0.638, 15.613], [3.789, 3.552, 15.622], [1.073, 0.688, 15.674], [1.075, 3.498, 15.679], [3.906, 6.338, 15.854], [8.143, 7.66, 16.852], [8.142, 5.013, 16.863], [5.234, 2.09, 16.9], [8.118, 2.092, 16.915], [5.285, 7.737, 17.012], [5.287, 4.944, 17.021], [2.467, 2.09, 17.077], [2.476, 7.717, 17.143], [2.476, 4.963, 17.149], [6.716, 0.661, 18.432], [6.716, 3.518, 18.434], [6.732, 6.341, 18.458], [1.021, 0.655, 18.484], [1.022, 3.524, 18.485], [1.01, 6.34, 18.507], [3.894, 0.68, 18.518], [3.894, 3.5, 18.518], [3.907, 6.34, 18.566], [8.112, 4.916, 19.927], [8.105, 2.089, 19.884], [8.112, 7.76, 19.935], [5.328, 4.913, 19.925], [5.326, 2.089, 19.929], [5.327, 7.762, 19.928], [2.451, 4.922, 19.94], [2.447, 2.089, 19.933], [2.451, 7.753, 19.943], [1.032, 6.333, 21.383], [1.03, 3.508, 21.381], [1.032, 0.676, 21.382], [6.721, 6.333, 21.386], [6.725, 3.508, 21.389], [6.722, 0.677, 21.39], [3.888, 6.338, 21.38], [3.885, 3.508, 21.369], [3.885, 0.669, 21.368], [8.128, 4.94, 22.894], [8.128, 2.103, 22.854], [8.127, 7.728, 22.851], [5.304, 4.934, 22.819], [5.298, 2.096, 22.818], [5.309, 7.728, 22.832], [2.456, 4.933, 22.808], [2.461, 2.096, 22.803], [2.452, 7.728, 22.821]]}, "structure_relaxed_in_r2scan": {"lattice_angstrom": [[8.495, 0.0, 0.0], [0.0, 8.496, 0.0], [-2.494, 0.311, 42.672]], "species": ["Al", "Al", "Al", "Al", "Al", "Al", "Al", "Al", "Al", "Ni", "Ni", "Ni", "Ni", "Ni", "Ni", "Ni", "Ni", "Ni", "P", "Al", "Al", "Al", "Al", "Al", "Al", "Al", "Al", "P", "P", "P", "P", "In", "In", "In", "In", "As", "As", "As", "As", "In", "In", "In", "In", "P", "P", "P", "P", "In", "In", "In", "In", "As", "As", "As", "As", "In", "In", "In", "In", "P", "P", "P", "P", "In", "In", "In", "In", "As", "As", "As", "As", "In", "In", "In", "In", "P", "P", "P", "P", "In", "In", "In", "In", "As", "As", "As", "As", "In", "In", "In", "In", "P", "P", "P", "P", "In", "In", "In", "In", "As", "As", "As", "As", "Al", "Al", "Al", "Al", "Al", "Al", "Al", "Al", "P", "Ni", "Ni", "Ni", "Ni", "Ni", "Ni", "Ni", "Ni", "Ni", "Al", "Al", "Al", "Al", "Al", "Al", "Al", "Al", "Al", "Ni", "Ni", "Ni", "Ni", "Ni", "Ni", "Ni", "Ni", "Ni", "Al", "Al", "Al", "Al", "Al", "Al", "Al", "Al", "Al", "Ni", "Ni", "Ni", "Ni", "Ni", "Ni", "Ni", "Ni", "Ni"], "cartesian_positions_angstrom": [[6.373, 0.328, -18.493], [0.707, 0.351, -18.421], [6.372, 3.244, -18.43], [3.553, 0.351, -18.425], [0.683, 3.225, -18.364], [3.579, 3.224, -18.368], [6.373, 5.996, -18.372], [0.684, 6.014, -18.322], [3.576, 6.015, -18.323], [7.707, 1.77, -17.054], [5.042, 1.768, -17.05], [2.133, 1.775, -16.994], [7.734, 7.439, -16.913], [5.018, 7.44, -16.906], [2.129, 4.621, -16.816], [2.13, 7.488, -16.835], [7.674, 4.586, -16.744], [5.089, 4.584, -16.724], [6.379, 0.331, -15.764], [0.712, 3.153, -15.582], [3.546, 3.157, -15.58], [0.668, 0.456, -15.616], [3.589, 0.454, -15.606], [0.718, 6.054, -15.506], [3.541, 6.052, -15.503], [6.376, 2.861, -15.196], [6.373, 6.089, -15.122], [8.275, 2.224, -13.598], [4.473, 2.215, -13.601], [8.212, 6.307, -13.432], [4.535, 6.308, -13.427], [8.437, 8.51, -12.128], [4.303, 8.506, -12.123], [4.257, 4.226, -11.988], [8.488, 4.23, -11.983], [2.122, 0.032, -10.604], [6.372, 0.034, -10.496], [2.126, 4.257, -10.471], [6.371, 4.222, -10.429], [6.371, 6.383, -8.958], [6.371, 2.119, -8.917], [2.124, 6.42, -8.981], [2.124, 2.11, -8.968], [8.495, 6.372, -7.501], [8.495, 2.124, -7.501], [4.247, 6.372, -7.501], [4.247, 2.124, -7.501], [0.0, 0.0, -6.048], [8.495, 4.248, -6.048], [4.247, 0.0, -6.048], [4.247, 4.248, -6.048], [6.371, 8.496, -4.501], [6.371, 4.248, -4.501], [2.124, 8.496, -4.501], [2.124, 4.248, -4.501], [6.371, 6.372, -2.952], [6.371, 2.124, -2.952], [2.124, 6.372, -2.952], [2.124, 2.124, -2.952], [8.495, 6.372, -1.5], [8.495, 2.124, -1.5], [4.247, 6.372, -1.5], [4.247, 2.124, -1.5], [0.0, 0.0, -0.047], [8.495, 4.248, -0.047], [4.247, 0.0, -0.047], [4.247, 4.248, -0.047], [6.371, 8.496, 1.5], [6.371, 4.248, 1.5], [2.124, 8.496, 1.5], [2.124, 4.248, 1.5], [6.371, 6.372, 3.048], [6.371, 2.124, 3.048], [2.124, 6.372, 3.048], [2.124, 2.124, 3.048], [8.495, 6.372, 4.501], [8.495, 2.124, 4.501], [4.247, 6.372, 4.501], [4.247, 2.124, 4.501], [0.0, 0.0, 5.954], [8.495, 4.248, 5.954], [4.247, 0.0, 5.954], [4.247, 4.248, 5.954], [6.371, 8.496, 7.501], [6.371, 4.248, 7.501], [2.124, 8.496, 7.501], [2.124, 4.248, 7.501], [6.376, 6.372, 9.06], [6.331, 2.123, 9.069], [2.129, 6.371, 9.023], [2.135, 2.123, 9.052], [0.034, 6.374, 10.456], [-0.002, 2.12, 10.463], [4.222, 6.368, 10.496], [4.216, 2.125, 10.579], [0.032, 4.234, 11.897], [0.041, 8.509, 11.91], [4.249, 8.455, 12.008], [4.238, 4.288, 12.017], [6.437, 8.216, 13.432], [6.434, 4.483, 13.438], [2.071, 8.265, 13.622], [2.046, 4.435, 13.614], [6.652, 6.341, 15.283], [1.328, 6.338, 15.371], [6.688, 0.691, 15.608], [6.682, 3.494, 15.606], [3.795, 0.621, 15.676], [3.798, 3.563, 15.696], [1.076, 0.683, 15.69], [1.083, 3.5, 15.684], [3.905, 6.343, 15.87], [8.147, 7.648, 16.862], [8.146, 5.018, 16.867], [5.236, 2.086, 16.919], [8.117, 2.097, 16.927], [5.294, 7.712, 17.013], [5.297, 4.974, 17.021], [2.481, 2.085, 17.089], [2.481, 7.693, 17.153], [2.476, 4.993, 17.153], [6.716, 0.661, 18.431], [6.718, 3.52, 18.426], [6.735, 6.34, 18.465], [1.026, 0.656, 18.483], [1.025, 3.526, 18.476], [1.01, 6.339, 18.515], [3.897, 0.677, 18.531], [3.897, 3.504, 18.531], [3.914, 6.34, 18.586], [8.11, 4.922, 19.92], [8.107, 2.091, 19.878], [8.111, 7.756, 19.912], [5.347, 4.908, 19.919], [5.336, 2.089, 19.923], [5.34, 7.772, 19.944], [2.44, 4.917, 19.931], [2.443, 2.09, 19.922], [2.444, 7.762, 19.955], [1.028, 6.333, 21.389], [1.033, 3.509, 21.386], [1.028, 0.676, 21.393], [6.73, 6.333, 21.394], [6.724, 3.506, 21.397], [6.73, 0.68, 21.403], [3.889, 6.329, 21.374], [3.887, 3.507, 21.368], [3.887, 0.682, 21.375], [8.131, 4.935, 22.924], [8.129, 2.115, 22.882], [8.129, 7.721, 22.887], [5.301, 4.936, 22.83], [5.304, 2.107, 22.843], [5.312, 7.718, 22.829], [2.46, 4.937, 22.817], [2.459, 2.107, 22.818], [2.451, 7.716, 22.822]]}}, {"contact_face": "(110)", "contact_strains_percent": [4.9, -1.1], "area_angstrom2": 72.2, "formula": "Al42As18In36Ni42P20", "electron_barrier_eV": 0.12, "hole_barrier_eV": 0.63, "interface_energy_J_per_m2": 1.21, "k_mesh": [4, 2, 1], "largest_force_eV_per_angstrom": 0.033, "relaxation_settled": true, "thickest_mixed_layer_angstrom": 0.0, "contact_atoms": 84, "contact_atoms_over_3.6_angstrom_from_the_semiconductors": 58, "structure_from_the_learned_potential": {"lattice_angstrom": [[4.247, 4.248, 0.0], [-8.495, 8.496, 0.0], [-2.097, -2.123, 41.743]], "species": ["Al", "Al", "Ni", "Ni", "Ni", "Al", "Al", "Ni", "Al", "Al", "Ni", "Ni", "Ni", "Ni", "Ni", "Ni", "Al", "Al", "Al", "Al", "Al", "Ni", "Ni", "Al", "P", "P", "P", "In", "In", "In", "In", "As", "As", "As", "As", "In", "In", "In", "In", "P", "P", "P", "P", "In", "In", "In", "In", "As", "As", "As", "As", "In", "In", "In", "In", "P", "P", "P", "P", "In", "In", "In", "In", "As", "As", "As", "As", "In", "In", "In", "In", "P", "P", "P", "P", "In", "In", "In", "In", "As", "As", "As", "As", "In", "In", "In", "In", "P", "P", "P", "P", "In", "In", "In", "In", "As", "As", "P", "Al", "Ni", "Ni", "Al", "Al", "Al", "Al", "Al", "Ni", "Ni", "Ni", "Ni", "Ni", "Ni", "Al", "Al", "Al", "Ni", "Al", "Ni", "Ni", "Ni", "Al", "Al", "Ni", "Al", "Ni", "Al", "Ni", "Al", "Ni", "Al", "Ni", "Al", "Ni", "Al", "Ni", "Al", "Ni", "Al", "Ni", "Al", "Ni", "Al", "Ni", "Al", "Ni", "Al", "Ni", "Al", "Ni", "Al", "Ni", "Al", "Ni", "Al", "Ni", "Al", "Ni", "Al"], "cartesian_positions_angstrom": [[-0.028, 2.138, -16.952], [2.086, 4.254, -16.948], [1.729, 6.736, -16.912], [-6.04, 10.274, -16.907], [-3.916, 12.404, -16.905], [-0.721, 7.1, -16.889], [-3.59, 9.913, -16.89], [-0.397, 4.61, -16.902], [-5.655, 7.821, -16.87], [-2.902, 4.946, -16.87], [-1.099, 9.582, -16.854], [-3.21, 7.43, -16.854], [3.127, 5.318, -15.062], [1.045, 3.206, -15.032], [-6.715, 6.737, -15.014], [-1.838, 6.028, -15.012], [-2.154, 8.508, -14.908], [-7.076, 9.219, -14.914], [-1.483, 3.54, -14.918], [-5.044, 11.387, -14.915], [0.73, 5.632, -14.914], [-4.615, 8.845, -14.802], [0.31, 8.168, -14.793], [-4.278, 6.384, -14.764], [-0.034, 2.085, -13.364], [-3.657, 10.382, -13.254], [-0.649, 6.643, -13.251], [-4.265, 7.976, -12.144], [-4.221, 4.788, -12.147], [0.02, 4.394, -11.974], [-4.23, 12.601, -11.893], [-2.119, 8.503, -10.578], [-2.17, 4.294, -10.526], [-6.286, 8.46, -10.485], [2.118, 4.252, -10.433], [-2.104, 6.424, -8.969], [-2.142, 10.565, -8.955], [2.131, 2.086, -8.928], [2.114, 6.434, -8.941], [0.0, 6.372, -7.501], [-4.247, 6.372, -7.501], [-4.247, 10.62, -7.501], [0.0, 2.124, -7.501], [0.0, 8.496, -6.048], [-4.247, 8.496, -6.048], [0.0, 0.0, -6.048], [0.0, 4.248, -6.048], [-2.124, 8.496, -4.501], [-6.371, 8.496, -4.501], [2.124, 4.248, -4.501], [-2.124, 4.248, -4.501], [-2.124, 6.372, -2.952], [-2.124, 10.62, -2.952], [2.124, 2.124, -2.952], [2.124, 6.372, -2.952], [0.0, 6.372, -1.5], [-4.247, 6.372, -1.5], [-4.247, 10.62, -1.5], [0.0, 2.124, -1.5], [0.0, 8.496, -0.047], [-4.247, 8.496, -0.047], [0.0, 0.0, -0.047], [0.0, 4.248, -0.047], [-2.124, 8.496, 1.5], [-6.371, 8.496, 1.5], [2.124, 4.248, 1.5], [-2.124, 4.248, 1.5], [-2.124, 6.372, 3.048], [-2.124, 10.62, 3.048], [2.124, 2.124, 3.048], [2.124, 6.372, 3.048], [0.0, 6.372, 4.501], [-4.247, 6.372, 4.501], [-4.247, 10.62, 4.501], [0.0, 2.124, 4.501], [0.0, 8.496, 5.954], [-4.247, 8.496, 5.954], [0.0, 0.0, 5.954], [0.0, 4.248, 5.954], [-2.124, 8.496, 7.501], [-6.371, 8.496, 7.501], [2.124, 4.248, 7.501], [-2.124, 4.248, 7.501], [-2.18, 6.347, 9.059], [-2.068, 10.644, 9.054], [2.174, 2.109, 9.03], [2.063, 6.389, 9.034], [-0.003, 2.122, 10.432], [-4.212, 10.557, 10.497], [-0.039, 6.412, 10.512], [-4.251, 6.362, 10.564], [-8.446, 8.493, 11.823], [-0.052, 4.227, 11.856], [-3.669, 8.522, 12.05], [-0.59, 8.445, 12.062], [-2.379, 4.922, 13.132], [-6.131, 7.853, 13.134], [2.139, 4.259, 13.365], [-2.13, 8.51, 14.776], [0.312, 8.161, 14.815], [-4.572, 8.857, 14.826], [-1.38, 3.514, 14.923], [0.709, 5.713, 14.919], [-7.123, 9.266, 14.923], [-4.957, 11.311, 14.92], [-4.25, 6.386, 14.921], [1.051, 3.171, 15.043], [-1.059, 1.113, 15.05], [-1.756, 6.086, 15.04], [-2.49, 10.934, 15.043], [-3.174, 7.44, 16.871], [-5.329, 5.331, 16.872], [-0.687, 7.137, 16.89], [-3.567, 9.884, 16.89], [-2.848, 4.95, 16.893], [-0.355, 4.629, 16.911], [-5.655, 7.822, 16.897], [-2.481, 2.499, 16.914], [-8.149, 8.144, 16.912], [-6.02, 10.274, 16.911], [2.119, 4.262, 16.95], [-0.003, 2.14, 16.95], [-6.731, 6.736, 18.885], [-7.08, 9.211, 18.896], [-3.9, 3.913, 18.879], [-4.251, 6.385, 18.874], [-1.061, 1.073, 18.909], [-1.422, 3.561, 18.895], [-4.602, 8.857, 18.881], [-4.955, 11.333, 18.895], [-1.772, 6.034, 18.885], [-2.128, 8.509, 18.882], [1.054, 3.202, 18.909], [0.7, 5.686, 18.895], [-5.311, 5.325, 20.879], [-5.663, 7.797, 20.878], [-2.486, 2.493, 20.872], [-2.839, 4.973, 20.878], [-8.142, 8.15, 20.876], [-0.004, 2.137, 20.873], [-3.192, 7.444, 20.88], [-3.538, 9.92, 20.877], [-0.361, 4.618, 20.876], [-0.717, 7.098, 20.876], [-6.017, 10.275, 20.873], [2.119, 4.26, 20.873], [-3.903, 3.902, 22.869], [-4.252, 6.384, 22.883], [-1.068, 1.078, 22.835], [-1.428, 3.554, 22.853], [-6.726, 6.732, 22.874], [-7.077, 9.213, 22.853], [-1.777, 6.036, 22.876], [-2.128, 8.508, 22.877], [1.059, 3.193, 22.836], [0.695, 5.682, 22.854], [-4.602, 8.866, 22.87], [-4.951, 11.335, 22.854]]}, "structure_relaxed_in_r2scan": {"lattice_angstrom": [[4.247, 4.248, 0.0], [-8.495, 8.496, 0.0], [-2.096, -2.117, 41.681]], "species": ["Al", "Al", "Ni", "Ni", "Ni", "Al", "Al", "Ni", "Al", "Al", "Ni", "Ni", "Ni", "Ni", "Ni", "Ni", "Al", "Al", "Al", "Al", "Al", "Ni", "Ni", "Al", "P", "P", "P", "In", "In", "In", "In", "As", "As", "As", "As", "In", "In", "In", "In", "P", "P", "P", "P", "In", "In", "In", "In", "As", "As", "As", "As", "In", "In", "In", "In", "P", "P", "P", "P", "In", "In", "In", "In", "As", "As", "As", "As", "In", "In", "In", "In", "P", "P", "P", "P", "In", "In", "In", "In", "As", "As", "As", "As", "In", "In", "In", "In", "P", "P", "P", "P", "In", "In", "In", "In", "As", "As", "P", "Al", "Ni", "Ni", "Al", "Al", "Al", "Al", "Al", "Ni", "Ni", "Ni", "Ni", "Ni", "Ni", "Al", "Al", "Al", "Ni", "Al", "Ni", "Ni", "Ni", "Al", "Al", "Ni", "Al", "Ni", "Al", "Ni", "Al", "Ni", "Al", "Ni", "Al", "Ni", "Al", "Ni", "Al", "Ni", "Al", "Ni", "Al", "Ni", "Al", "Ni", "Al", "Ni", "Al", "Ni", "Al", "Ni", "Al", "Ni", "Al", "Ni", "Al", "Ni", "Al", "Ni", "Al"], "cartesian_positions_angstrom": [[-0.03, 2.137, -16.937], [2.083, 4.251, -16.927], [1.728, 6.727, -16.916], [-6.045, 10.277, -16.906], [-3.919, 12.407, -16.88], [-0.724, 7.099, -16.861], [-3.592, 9.912, -16.861], [-0.398, 4.605, -16.88], [-5.653, 7.822, -16.842], [-2.911, 4.939, -16.845], [-1.104, 9.58, -16.821], [-3.211, 7.43, -16.82], [3.139, 5.337, -15.049], [1.02, 3.192, -15.012], [-6.706, 6.731, -14.998], [-1.858, 6.025, -15.0], [-2.153, 8.504, -14.882], [-7.069, 9.214, -14.902], [-1.496, 3.542, -14.912], [-5.062, 11.394, -14.924], [0.738, 5.625, -14.925], [-4.612, 8.845, -14.765], [0.307, 8.169, -14.761], [-4.281, 6.382, -14.745], [-0.036, 2.078, -13.342], [-3.689, 10.39, -13.264], [-0.636, 6.642, -13.267], [-4.278, 7.981, -12.185], [-4.209, 4.781, -12.183], [0.029, 4.38, -12.007], [-4.232, 12.602, -11.908], [-2.12, 8.5, -10.597], [-2.162, 4.293, -10.54], [-6.286, 8.455, -10.494], [2.116, 4.25, -10.451], [-2.099, 6.42, -8.983], [-2.145, 10.562, -8.969], [2.128, 2.087, -8.943], [2.116, 6.428, -8.956], [0.0, 6.372, -7.501], [-4.247, 6.372, -7.501], [-4.247, 10.62, -7.501], [0.0, 2.124, -7.501], [0.0, 8.496, -6.048], [-4.247, 8.496, -6.048], [0.0, 0.0, -6.048], [0.0, 4.248, -6.048], [-2.124, 8.496, -4.501], [-6.371, 8.496, -4.501], [2.124, 4.248, -4.501], [-2.124, 4.248, -4.501], [-2.124, 6.372, -2.952], [-2.124, 10.62, -2.952], [2.124, 2.124, -2.952], [2.124, 6.372, -2.952], [0.0, 6.372, -1.5], [-4.247, 6.372, -1.5], [-4.247, 10.62, -1.5], [0.0, 2.124, -1.5], [0.0, 8.496, -0.047], [-4.247, 8.496, -0.047], [0.0, 0.0, -0.047], [0.0, 4.248, -0.047], [-2.124, 8.496, 1.5], [-6.371, 8.496, 1.5], [2.124, 4.248, 1.5], [-2.124, 4.248, 1.5], [-2.124, 6.372, 3.048], [-2.124, 10.62, 3.048], [2.124, 2.124, 3.048], [2.124, 6.372, 3.048], [0.0, 6.372, 4.501], [-4.247, 6.372, 4.501], [-4.247, 10.62, 4.501], [0.0, 2.124, 4.501], [0.0, 8.496, 5.954], [-4.247, 8.496, 5.954], [0.0, 0.0, 5.954], [0.0, 4.248, 5.954], [-2.124, 8.496, 7.501], [-6.371, 8.496, 7.501], [2.124, 4.248, 7.501], [-2.124, 4.248, 7.501], [-2.184, 6.345, 9.079], [-2.063, 10.645, 9.075], [2.176, 2.11, 9.047], [2.062, 6.387, 9.051], [-0.003, 2.126, 10.45], [-4.205, 10.566, 10.516], [-0.047, 6.414, 10.53], [-4.25, 6.369, 10.599], [-8.468, 8.503, 11.843], [-0.032, 4.228, 11.871], [-3.673, 8.54, 12.103], [-0.585, 8.447, 12.107], [-2.369, 4.915, 13.141], [-6.142, 7.864, 13.143], [2.133, 4.262, 13.356], [-2.13, 8.51, 14.772], [0.313, 8.172, 14.794], [-4.574, 8.848, 14.799], [-1.372, 3.501, 14.935], [0.7, 5.726, 14.919], [-7.137, 9.277, 14.936], [-4.957, 11.296, 14.917], [-4.253, 6.386, 14.909], [1.075, 3.194, 15.043], [-1.091, 1.091, 15.051], [-1.762, 6.095, 15.048], [-2.495, 10.925, 15.048], [-3.18, 7.437, 16.857], [-5.327, 5.337, 16.858], [-0.685, 7.145, 16.876], [-3.574, 9.878, 16.876], [-2.849, 4.95, 16.882], [-0.35, 4.628, 16.9], [-5.659, 7.824, 16.882], [-2.478, 2.5, 16.926], [-8.157, 8.147, 16.899], [-6.027, 10.275, 16.925], [2.117, 4.262, 16.953], [-0.005, 2.141, 16.938], [-6.739, 6.737, 18.837], [-7.084, 9.208, 18.887], [-3.903, 3.913, 18.847], [-4.254, 6.387, 18.873], [-1.056, 1.077, 18.88], [-1.423, 3.567, 18.887], [-4.604, 8.862, 18.848], [-4.956, 11.338, 18.894], [-1.768, 6.038, 18.836], [-2.13, 8.511, 18.866], [1.044, 3.202, 18.881], [0.696, 5.685, 18.894], [-5.32, 5.321, 20.859], [-5.663, 7.797, 20.857], [-2.48, 2.495, 20.844], [-2.845, 4.978, 20.856], [-8.144, 8.161, 20.858], [-0.006, 2.139, 20.85], [-3.188, 7.454, 20.86], [-3.542, 9.923, 20.855], [-0.364, 4.614, 20.857], [-0.718, 7.1, 20.854], [-6.029, 10.279, 20.846], [2.117, 4.263, 20.849], [-3.907, 3.9, 22.876], [-4.254, 6.387, 22.843], [-1.069, 1.087, 22.815], [-1.435, 3.555, 22.813], [-6.73, 6.733, 22.864], [-7.074, 9.217, 22.816], [-1.776, 6.04, 22.864], [-2.13, 8.511, 22.85], [1.056, 3.19, 22.818], [0.698, 5.685, 22.808], [-4.601, 8.875, 22.877], [-4.957, 11.337, 22.809]]}}, {"contact_face": "(110)", "contact_strains_percent": [4.9, -1.1], "area_angstrom2": 72.2, "formula": "Al42As21In36Ni42P19", "electron_barrier_eV": 0.01, "hole_barrier_eV": 0.74, "interface_energy_J_per_m2": 1.09, "rough_electron_barriers_at_the_semiconductors_upper_and_lower_faces_from_the_field_in_its_middle_eV": [-0.18, 0.2], "k_mesh": [4, 4, 1], "largest_force_eV_per_angstrom": 0.086, "relaxation_settled": true, "thickest_mixed_layer_angstrom": 0.0, "contact_atoms": 84, "contact_atoms_over_3.6_angstrom_from_the_semiconductors": 58, "structure_from_the_learned_potential": {"lattice_angstrom": [[8.495, 0.0, 0.0], [0.0, 8.496, 0.0], [2.009, 0.389, 42.144]], "species": ["Al", "Al", "Al", "Al", "Al", "Al", "Ni", "Ni", "Ni", "Ni", "Ni", "Ni", "Ni", "Ni", "Ni", "Ni", "Al", "Al", "Al", "Al", "Al", "Al", "Ni", "Ni", "P", "P", "In", "In", "In", "In", "As", "As", "As", "As", "In", "In", "In", "In", "P", "P", "P", "P", "In", "In", "In", "In", "As", "As", "As", "As", "In", "In", "In", "In", "P", "P", "P", "P", "In", "In", "In", "In", "As", "As", "As", "As", "In", "In", "In", "In", "P", "P", "P", "P", "In", "In", "In", "In", "As", "As", "As", "As", "In", "In", "In", "In", "P", "P", "P", "P", "In", "In", "In", "In", "As", "As", "As", "As", "As", "P", "Al", "Al", "Ni", "Ni", "Al", "Al", "Ni", "Ni", "Ni", "Al", "Al", "Ni", "Ni", "Ni", "Ni", "Ni", "Ni", "Ni", "Al", "Al", "Al", "Al", "Al", "Al", "Ni", "Al", "Ni", "Al", "Ni", "Al", "Ni", "Al", "Ni", "Al", "Ni", "Al", "Ni", "Al", "Ni", "Al", "Ni", "Al", "Ni", "Al", "Ni", "Al", "Ni", "Al", "Ni", "Al", "Ni", "Al", "Ni", "Al", "Ni", "Al", "Ni", "Al", "Ni", "Al"], "cartesian_positions_angstrom": [[4.31, 3.512, -16.442], [4.31, 0.746, -16.442], [0.062, 0.745, -16.443], [0.062, 3.513, -16.443], [4.327, 6.376, -16.411], [0.08, 6.376, -16.413], [2.184, 2.128, -16.483], [6.432, 2.128, -16.483], [6.441, 4.98, -16.374], [2.194, 4.981, -16.373], [6.442, 7.772, -16.373], [2.195, 7.772, -16.373], [4.24, 4.819, -14.459], [-0.008, 4.823, -14.46], [4.241, 7.932, -14.46], [8.488, 7.928, -14.461], [2.154, 0.755, -14.448], [2.153, 3.502, -14.447], [6.401, 3.502, -14.447], [6.402, 0.755, -14.448], [6.515, 6.377, -14.3], [2.271, 6.377, -14.299], [4.288, 2.129, -14.24], [0.04, 2.129, -14.24], [4.623, 6.378, -12.844], [0.38, 6.378, -12.842], [8.473, 0.484, -12.052], [4.226, 3.778, -12.05], [4.226, 0.484, -12.051], [8.473, 3.779, -12.05], [2.11, 0.093, -10.508], [6.358, 0.093, -10.508], [2.109, 4.162, -10.506], [6.357, 4.162, -10.506], [6.367, 6.376, -9.019], [6.372, 2.127, -8.891], [2.12, 6.376, -9.019], [2.125, 2.127, -8.891], [8.495, 6.372, -7.501], [8.495, 2.124, -7.501], [4.247, 6.372, -7.501], [4.247, 2.124, -7.501], [0.0, 0.0, -6.048], [8.495, 4.248, -6.048], [4.247, 0.0, -6.048], [4.247, 4.248, -6.048], [6.371, 8.496, -4.501], [6.371, 4.248, -4.501], [2.124, 8.496, -4.501], [2.124, 4.248, -4.501], [6.371, 6.372, -2.952], [6.371, 2.124, -2.952], [2.124, 6.372, -2.952], [2.124, 2.124, -2.952], [8.495, 6.372, -1.5], [8.495, 2.124, -1.5], [4.247, 6.372, -1.5], [4.247, 2.124, -1.5], [0.0, 0.0, -0.047], [8.495, 4.248, -0.047], [4.247, 0.0, -0.047], [4.247, 4.248, -0.047], [6.371, 8.496, 1.5], [6.371, 4.248, 1.5], [2.124, 8.496, 1.5], [2.124, 4.248, 1.5], [6.371, 6.372, 3.048], [6.371, 2.124, 3.048], [2.124, 6.372, 3.048], [2.124, 2.124, 3.048], [8.495, 6.372, 4.501], [8.495, 2.124, 4.501], [4.247, 6.372, 4.501], [4.247, 2.124, 4.501], [0.0, 0.0, 5.954], [8.495, 4.248, 5.954], [4.247, 0.0, 5.954], [4.247, 4.248, 5.954], [6.371, 8.496, 7.501], [6.371, 4.248, 7.501], [2.124, 8.496, 7.501], [2.124, 4.248, 7.501], [6.328, 6.376, 9.047], [6.417, 2.123, 9.023], [2.083, 6.375, 9.042], [2.147, 2.123, 9.02], [4.284, 2.112, 10.458], [0.044, 2.051, 10.486], [8.45, 6.361, 10.527], [4.195, 6.402, 10.533], [0.001, 4.186, 11.897], [4.238, 4.226, 11.904], [4.332, 0.046, 12.05], [0.104, 8.446, 12.09], [6.37, 3.976, 13.603], [2.119, 4.043, 13.608], [6.55, 1.044, 13.648], [2.285, 0.999, 13.662], [5.989, 6.786, 13.751], [1.684, 6.809, 13.864], [8.397, 6.768, 15.513], [4.199, 6.765, 15.532], [2.019, 2.551, 15.505], [6.258, 2.538, 15.543], [4.196, 1.114, 15.595], [8.457, 1.115, 15.597], [2.146, 5.33, 15.582], [2.123, 8.184, 15.614], [6.389, 5.251, 15.607], [4.196, 3.925, 15.646], [8.457, 3.925, 15.647], [6.354, 8.257, 15.628], [4.193, 8.175, 17.534], [8.434, 8.172, 17.533], [8.431, 5.372, 17.554], [4.191, 5.368, 17.558], [8.469, 2.51, 17.599], [4.204, 2.511, 17.6], [6.308, 6.764, 17.619], [2.081, 1.11, 17.626], [2.058, 6.764, 17.634], [2.076, 3.934, 17.632], [6.328, 1.117, 17.644], [6.324, 3.923, 17.65], [2.07, 8.18, 19.656], [4.194, 6.77, 19.62], [6.318, 8.18, 19.657], [8.439, 6.77, 19.62], [2.07, 2.516, 19.642], [4.195, 1.094, 19.628], [6.317, 2.516, 19.655], [8.445, 1.093, 19.627], [2.072, 5.354, 19.652], [4.195, 3.94, 19.628], [6.319, 5.355, 19.653], [8.444, 3.941, 19.626], [8.446, 8.177, 21.66], [2.076, 6.766, 21.668], [4.198, 8.177, 21.66], [6.323, 6.766, 21.67], [8.443, 2.518, 21.662], [2.075, 1.101, 21.666], [4.197, 2.518, 21.663], [6.322, 1.099, 21.669], [8.447, 5.354, 21.658], [2.075, 3.935, 21.665], [4.199, 5.354, 21.659], [6.322, 3.937, 21.668], [6.33, 8.174, 23.688], [8.454, 6.766, 23.704], [2.082, 8.175, 23.686], [4.207, 6.766, 23.704], [6.327, 2.518, 23.684], [8.45, 1.085, 23.689], [2.08, 2.518, 23.682], [4.203, 1.085, 23.69], [6.33, 5.356, 23.688], [8.45, 3.951, 23.689], [2.082, 5.356, 23.686], [4.202, 3.951, 23.69]]}, "structure_relaxed_in_r2scan": {"lattice_angstrom": [[8.495, 0.0, 0.0], [0.0, 8.496, 0.0], [2.016, 0.387, 42.126]], "species": ["Al", "Al", "Al", "Al", "Al", "Al", "Ni", "Ni", "Ni", "Ni", "Ni", "Ni", "Ni", "Ni", "Ni", "Ni", "Al", "Al", "Al", "Al", "Al", "Al", "Ni", "Ni", "P", "P", "In", "In", "In", "In", "As", "As", "As", "As", "In", "In", "In", "In", "P", "P", "P", "P", "In", "In", "In", "In", "As", "As", "As", "As", "In", "In", "In", "In", "P", "P", "P", "P", "In", "In", "In", "In", "As", "As", "As", "As", "In", "In", "In", "In", "P", "P", "P", "P", "In", "In", "In", "In", "As", "As", "As", "As", "In", "In", "In", "In", "P", "P", "P", "P", "In", "In", "In", "In", "As", "As", "As", "As", "As", "P", "Al", "Al", "Ni", "Ni", "Al", "Al", "Ni", "Ni", "Ni", "Al", "Al", "Ni", "Ni", "Ni", "Ni", "Ni", "Ni", "Ni", "Al", "Al", "Al", "Al", "Al", "Al", "Ni", "Al", "Ni", "Al", "Ni", "Al", "Ni", "Al", "Ni", "Al", "Ni", "Al", "Ni", "Al", "Ni", "Al", "Ni", "Al", "Ni", "Al", "Ni", "Al", "Ni", "Al", "Ni", "Al", "Ni", "Al", "Ni", "Al", "Ni", "Al", "Ni", "Al", "Ni", "Al"], "cartesian_positions_angstrom": [[4.31, 3.51, -16.449], [4.31, 0.745, -16.449], [0.062, 0.745, -16.45], [0.062, 3.51, -16.45], [4.329, 6.376, -16.392], [0.082, 6.376, -16.394], [2.187, 2.127, -16.474], [6.434, 2.127, -16.474], [6.446, 4.975, -16.399], [2.198, 4.975, -16.398], [6.445, 7.777, -16.399], [2.197, 7.777, -16.398], [4.234, 4.796, -14.447], [-0.013, 4.797, -14.448], [4.232, 7.955, -14.445], [8.48, 7.955, -14.447], [2.149, 0.752, -14.468], [2.15, 3.503, -14.469], [6.397, 3.503, -14.469], [6.397, 0.752, -14.468], [6.516, 6.376, -14.33], [2.267, 6.376, -14.329], [4.285, 2.127, -14.274], [0.037, 2.128, -14.275], [4.602, 6.376, -12.875], [0.354, 6.376, -12.874], [8.483, 0.509, -12.066], [4.234, 3.748, -12.066], [4.235, 0.509, -12.065], [8.481, 3.749, -12.067], [2.118, 0.081, -10.516], [6.366, 0.081, -10.516], [2.116, 4.171, -10.516], [6.364, 4.171, -10.516], [6.37, 6.374, -9.021], [6.374, 2.125, -8.906], [2.123, 6.374, -9.021], [2.126, 2.125, -8.906], [8.495, 6.372, -7.501], [8.495, 2.124, -7.501], [4.247, 6.372, -7.501], [4.247, 2.124, -7.501], [0.0, 0.0, -6.048], [8.495, 4.248, -6.048], [4.247, 0.0, -6.048], [4.247, 4.248, -6.048], [6.371, 8.496, -4.501], [6.371, 4.248, -4.501], [2.124, 8.496, -4.501], [2.124, 4.248, -4.501], [6.371, 6.372, -2.952], [6.371, 2.124, -2.952], [2.124, 6.372, -2.952], [2.124, 2.124, -2.952], [8.495, 6.372, -1.5], [8.495, 2.124, -1.5], [4.247, 6.372, -1.5], [4.247, 2.124, -1.5], [0.0, 0.0, -0.047], [8.495, 4.248, -0.047], [4.247, 0.0, -0.047], [4.247, 4.248, -0.047], [6.371, 8.496, 1.5], [6.371, 4.248, 1.5], [2.124, 8.496, 1.5], [2.124, 4.248, 1.5], [6.371, 6.372, 3.048], [6.371, 2.124, 3.048], [2.124, 6.372, 3.048], [2.124, 2.124, 3.048], [8.495, 6.372, 4.501], [8.495, 2.124, 4.501], [4.247, 6.372, 4.501], [4.247, 2.124, 4.501], [0.0, 0.0, 5.954], [8.495, 4.248, 5.954], [4.247, 0.0, 5.954], [4.247, 4.248, 5.954], [6.371, 8.496, 7.501], [6.371, 4.248, 7.501], [2.124, 8.496, 7.501], [2.124, 4.248, 7.501], [6.332, 6.375, 9.068], [6.421, 2.126, 9.038], [2.089, 6.373, 9.064], [2.156, 2.126, 9.033], [4.291, 2.131, 10.47], [0.053, 2.081, 10.492], [8.454, 6.383, 10.551], [4.202, 6.42, 10.558], [0.013, 4.206, 11.936], [4.261, 4.24, 11.941], [4.367, 0.075, 12.082], [0.13, 8.489, 12.113], [6.39, 3.934, 13.615], [2.14, 4.03, 13.625], [6.578, 1.049, 13.632], [2.315, 0.99, 13.668], [5.943, 6.766, 13.781], [1.585, 6.786, 13.88], [8.358, 6.756, 15.547], [4.196, 6.755, 15.567], [2.057, 2.546, 15.493], [6.295, 2.518, 15.548], [4.193, 1.11, 15.635], [8.466, 1.11, 15.635], [2.114, 5.332, 15.574], [2.12, 8.156, 15.605], [6.358, 5.208, 15.605], [4.193, 3.917, 15.68], [8.459, 3.915, 15.681], [6.347, 8.286, 15.626], [4.192, 8.17, 17.556], [8.428, 8.167, 17.556], [8.427, 5.364, 17.577], [4.198, 5.359, 17.581], [8.461, 2.5, 17.612], [4.185, 2.503, 17.613], [6.305, 6.759, 17.611], [2.074, 1.103, 17.63], [2.055, 6.756, 17.635], [2.072, 3.924, 17.636], [6.321, 1.116, 17.658], [6.321, 3.907, 17.661], [2.071, 8.174, 19.652], [4.194, 6.765, 19.62], [6.321, 8.172, 19.653], [8.439, 6.765, 19.619], [2.059, 2.512, 19.667], [4.192, 1.087, 19.622], [6.306, 2.513, 19.689], [8.441, 1.087, 19.621], [2.076, 5.349, 19.645], [4.193, 3.936, 19.623], [6.327, 5.351, 19.647], [8.442, 3.936, 19.62], [8.442, 8.171, 21.651], [2.072, 6.761, 21.663], [4.194, 8.171, 21.651], [6.32, 6.761, 21.665], [8.438, 2.514, 21.659], [2.071, 1.083, 21.66], [4.193, 2.514, 21.66], [6.318, 1.079, 21.665], [8.441, 5.354, 21.646], [2.071, 3.946, 21.66], [4.193, 5.354, 21.647], [6.318, 3.95, 21.665], [6.332, 8.165, 23.693], [8.455, 6.761, 23.684], [2.083, 8.167, 23.691], [4.206, 6.761, 23.685], [6.332, 2.514, 23.641], [8.453, 1.081, 23.677], [2.085, 2.514, 23.637], [4.204, 1.08, 23.677], [6.33, 5.359, 23.696], [8.453, 3.949, 23.676], [2.082, 5.357, 23.694], [4.205, 3.95, 23.676]]}}, {"contact_face": "(100)", "contact_strains_percent": [4.9, 4.9], "area_angstrom2": 36.1, "formula": "Al20As10In18Ni23P10", "electron_barrier_eV": -0.29, "hole_barrier_eV": 1.04, "interface_energy_J_per_m2": 1.19, "rough_electron_barriers_at_the_semiconductors_upper_and_lower_faces_from_the_field_in_its_middle_eV": [-0.18, -0.4], "k_mesh": [4, 4, 1], "largest_force_eV_per_angstrom": 0.05, "relaxation_settled": true, "thickest_mixed_layer_angstrom": 0.0, "contact_atoms": 43, "contact_atoms_over_3.6_angstrom_from_the_semiconductors": 32, "structure_from_the_learned_potential": {"lattice_angstrom": [[4.247, 4.248, 0.0], [-4.247, 4.248, 0.0], [2.136, 2.108, 43.078]], "species": ["Ni", "Ni", "Ni", "Ni", "Al", "Al", "Al", "Al", "Ni", "Ni", "Ni", "Ni", "P", "P", "In", "In", "As", "As", "In", "In", "P", "P", "In", "In", "As", "As", "In", "In", "P", "P", "In", "In", "As", "As", "In", "In", "P", "P", "In", "In", "As", "As", "In", "In", "P", "P", "In", "In", "As", "As", "Ni", "Ni", "Ni", "Al", "Al", "Al", "Al", "Ni", "Ni", "Ni", "Ni", "Al", "Al", "Al", "Al", "Ni", "Ni", "Ni", "Ni", "Al", "Al", "Al", "Al", "Ni", "Ni", "Ni", "Ni", "Al", "Al", "Al", "Al"], "cartesian_positions_angstrom": [[2.109, 2.122, -17.464], [2.109, 6.37, -17.465], [-0.013, 4.246, -17.435], [4.234, 4.246, -17.435], [-0.016, 6.37, -16.113], [-0.016, 2.122, -16.113], [2.112, 4.246, -16.01], [-2.136, 4.246, -16.01], [2.109, 6.368, -14.708], [2.109, 2.12, -14.708], [4.239, 4.248, -14.694], [-0.008, 4.248, -14.694], [-0.018, 2.127, -13.674], [-0.018, 6.375, -13.674], [0.009, 4.255, -12.025], [-4.239, 4.255, -12.025], [-2.116, 4.254, -10.499], [2.131, 4.254, -10.499], [2.123, 2.13, -8.939], [2.123, 6.378, -8.939], [0.0, 6.372, -7.501], [0.0, 2.124, -7.501], [0.0, 0.0, -6.048], [0.0, 4.248, -6.048], [2.124, 4.248, -4.501], [-2.124, 4.248, -4.501], [2.124, 2.124, -2.952], [2.124, 6.372, -2.952], [0.0, 6.372, -1.5], [0.0, 2.124, -1.5], [0.0, 0.0, -0.047], [0.0, 4.248, -0.047], [2.124, 4.248, 1.5], [-2.124, 4.248, 1.5], [2.124, 2.124, 3.048], [2.124, 6.372, 3.048], [0.0, 6.372, 4.501], [0.0, 2.124, 4.501], [0.0, 0.0, 5.954], [0.0, 4.248, 5.954], [2.124, 4.248, 7.501], [-2.124, 4.248, 7.501], [2.119, 2.124, 9.039], [2.119, 6.373, 9.039], [-0.004, 2.09, 10.499], [-0.004, 6.394, 10.499], [-0.006, 4.242, 11.888], [-0.006, 8.49, 11.992], [2.06, 4.228, 13.573], [-2.073, 4.229, 13.574], [-0.007, 8.482, 14.785], [2.12, 6.353, 14.803], [-2.129, 6.353, 14.804], [-0.006, 6.343, 16.039], [-0.006, 2.12, 16.041], [2.083, 4.232, 16.106], [-2.096, 4.231, 16.106], [-2.128, 6.355, 17.466], [2.119, 6.355, 17.466], [-0.005, 8.48, 17.471], [-0.005, 4.232, 17.504], [2.122, 4.232, 18.83], [-0.004, 6.358, 18.821], [-0.004, 2.106, 18.821], [-2.132, 4.232, 18.83], [-2.127, 6.355, 20.187], [-0.004, 4.231, 20.206], [-0.004, 8.479, 20.191], [2.121, 6.355, 20.187], [2.12, 4.232, 21.55], [-0.003, 6.356, 21.552], [-0.003, 2.107, 21.552], [-2.127, 4.232, 21.55], [-2.126, 6.354, 22.912], [-0.002, 4.23, 22.91], [-0.002, 8.478, 22.909], [2.122, 6.354, 22.912], [2.121, 4.231, 24.266], [-0.002, 6.355, 24.283], [-0.002, 2.107, 24.283], [-2.126, 4.231, 24.266]]}, "structure_relaxed_in_r2scan": {"lattice_angstrom": [[4.247, 4.248, 0.0], [-4.247, 4.248, 0.0], [2.134, 2.111, 42.976]], "species": ["Ni", "Ni", "Ni", "Ni", "Al", "Al", "Al", "Al", "Ni", "Ni", "Ni", "Ni", "P", "P", "In", "In", "As", "As", "In", "In", "P", "P", "In", "In", "As", "As", "In", "In", "P", "P", "In", "In", "As", "As", "In", "In", "P", "P", "In", "In", "As", "As", "In", "In", "P", "P", "In", "In", "As", "As", "Ni", "Ni", "Ni", "Al", "Al", "Al", "Al", "Ni", "Ni", "Ni", "Ni", "Al", "Al", "Al", "Al", "Ni", "Ni", "Ni", "Ni", "Al", "Al", "Al", "Al", "Ni", "Ni", "Ni", "Ni", "Al", "Al", "Al", "Al"], "cartesian_positions_angstrom": [[2.11, 2.12, -17.436], [2.11, 6.368, -17.438], [-0.012, 4.244, -17.401], [4.236, 4.244, -17.401], [-0.014, 6.368, -16.101], [-0.014, 2.12, -16.101], [2.112, 4.243, -16.028], [-2.135, 4.244, -16.028], [2.108, 6.368, -14.7], [2.108, 2.12, -14.694], [4.239, 4.245, -14.666], [-0.008, 4.245, -14.666], [-0.021, 2.121, -13.659], [-0.014, 6.369, -13.659], [0.005, 4.246, -12.035], [-4.242, 4.246, -12.035], [-2.12, 4.247, -10.503], [2.128, 4.247, -10.503], [2.123, 2.124, -8.952], [2.123, 6.372, -8.952], [0.0, 6.372, -7.501], [0.0, 2.124, -7.501], [0.0, 0.0, -6.048], [0.0, 4.248, -6.048], [2.124, 4.248, -4.501], [-2.124, 4.248, -4.501], [2.124, 2.124, -2.952], [2.124, 6.372, -2.952], [0.0, 6.372, -1.5], [0.0, 2.124, -1.5], [0.0, 0.0, -0.047], [0.0, 4.248, -0.047], [2.124, 4.248, 1.5], [-2.124, 4.248, 1.5], [2.124, 2.124, 3.048], [2.124, 6.372, 3.048], [0.0, 6.372, 4.501], [0.0, 2.124, 4.501], [0.0, 0.0, 5.954], [0.0, 4.248, 5.954], [2.124, 4.248, 7.501], [-2.124, 4.248, 7.501], [2.122, 2.123, 9.058], [2.122, 6.371, 9.058], [-0.002, 2.093, 10.512], [-0.002, 6.393, 10.512], [-0.003, 4.243, 11.901], [-0.003, 8.49, 12.023], [2.044, 4.232, 13.609], [-2.05, 4.232, 13.609], [-0.004, 8.482, 14.759], [2.121, 6.356, 14.816], [-2.128, 6.356, 14.816], [-0.003, 6.348, 16.082], [-0.003, 2.117, 16.083], [2.097, 4.232, 16.133], [-2.105, 4.232, 16.133], [-2.126, 6.356, 17.472], [2.121, 6.356, 17.473], [-0.004, 8.48, 17.454], [-0.004, 4.232, 17.508], [2.13, 4.232, 18.836], [-0.003, 6.364, 18.824], [-0.003, 2.099, 18.824], [-2.137, 4.232, 18.837], [-2.126, 6.355, 20.154], [-0.003, 4.231, 20.186], [-0.003, 8.479, 20.19], [2.121, 6.355, 20.154], [2.119, 4.231, 21.519], [-0.002, 6.353, 21.52], [-0.002, 2.109, 21.52], [-2.125, 4.231, 21.519], [-2.125, 6.355, 22.854], [-0.003, 4.231, 22.868], [-0.003, 8.479, 22.871], [2.122, 6.355, 22.854], [2.121, 4.231, 24.195], [-0.002, 6.355, 24.212], [-0.002, 2.107, 24.212], [-2.126, 4.231, 24.195]]}}], "notes_on_the_results": {"notes": ["in cells 1, 3 and 4 the two interfaces together are rich in the semiconductor's anions, as the search could choose among a face's endings and add atoms; a real contact with fewer to draw on could have another barrier", "at electron barriers under 0.10 eV the Fermi level is inside r²SCAN's own conduction band, whose electrons may hold the barrier up", "the search could add or remove atoms at the chemical potentials given, as if from a reservoir, and the interface energy includes what that gained; had the two crystals been their only source, with pure elements left over or the alloy's proportions shifted, the same cells would give 1.59 J/m², or less if those elements reacted in turn", "along (001) this ordered alloy is a stack of pure planes, and the search tried only three of each face's four endings, so which parent compound's layer meets the contact, and a surplus of up to a plane, may come from that limit or from only a slight preference"]}, "run_times": ["structure search with the learned potential PET-MAD, 5 runs (81 to 160 atoms): 398 to 1,209 s each on 16 vCPUs (AMD EPYC).", "r²SCAN relaxation in our DFT code, 4 runs (81 to 160 atoms): 49 to 230 s each on 16 vCPUs (AMD EPYC, Intel Xeon).", "r²SCAN single point in our DFT code (157 atoms): 1,870 s on 16 vCPUs (Intel Xeon).", "r²SCAN single point in our DFT code, 3 runs (81 to 160 atoms): 101 to 281 s each on 16 vCPUs (AMD EPYC, Intel Xeon)."]}